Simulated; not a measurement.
{"formula": "ZrO2", "space_group": "P4_2/nmc", "property": "point defect", "of": {"defect": "Ti on Zr's site"}, "method": {"name": "r²SCAN supercell at one k-point, searched from several starting structures in PBEsol, corrected for its size, and set against HSE06's band edges", "program": "VASP 6.6.1, with our DFT code for the band edges and the permittivity, and pydefect 0.10.1 for the correction", "known_error": "This sort of defect wasn't checked systematically, but donors' levels deeper than 0.1 eV were 0.4 eV from measured ones on average, and anion vacancies' 0.6 eV; formation energies were 0.5 eV off for Schottky and Frenkel pairs, nearly all in halides, and a like calculation of neutral oxygen vacancies was 0.8 eV off. This method failed a later check on 3d metals on a host atom's site, though it would have passed without the cases in Ge. It missed 8 of 35 measured levels, and we allowed at most a fifth. With each missed one put at a band edge, it was off by 19% of the gap on average, and a guess of mid-gap by 23%. That leaves out 10 more, which it hadn't been run for. Of the 19 in hosts other than Ge it missed 1, and was off by 10%, against that guess's 24%."}, "notes": ["Charges from +2 to −4 were calculated, in a supercell of 60 atoms whose images lie 9.6 Å apart. There, at one mean-value k-point, away from Γ, VASP relaxed 29 defect structures with PBEsol, and then, with r²SCAN, the best at each charge that the defect held. A relaxation stops, often at its first step in the second functional, once it is predicted to gain under 4 meV more in the first or 8 meV in the second, and that gain is counted. One that runs out of steps may have up to 50 meV left. The size correction (after Kumagai and Oba) uses a static permittivity of 18 to 75 by axis.", "An electron that might trap itself beside it wasn't sought. This Ti has no valence electron left to give once the defect's charge is 0, so at +2 the further holes are on the host's atoms, some of which may have formed a new bond. Only the nearest neighbours are listed, so longer bonds may be left out.", "The remaining notes are on the crystal's structure and ground state.", "The gap in r²SCAN is typically 20 to 30% too narrow, by our tests."], "caution": "Some of these results are doubtful; see the notes after them.", "values": {"stable_charges": null, "transition_levels": null, "formation_energy_with_fermi_level_at_valence_band_top_eV": null, "formation_energy_with_fermi_level_in_mid_gap_eV": null}, "structure": {"origin_choice": 2, "cell": {"a": 3.601, "c": 5.228}, "sites": [["Zr", "2a", 0.75, 0.25, 0.75], ["O", "4d", 0.25, 0.25, 0.0532]], "relaxed_in": "r²SCAN", "starting_structure": "a calculated one from the Materials Project"}, "ground_state": {"method": "r²SCAN", "program": "our DFT code", "energy_above_hull_meV_per_atom": 27, "magnetic_order": "none"}, "notes_on_the_results": {"notes": ["The band edges are HSE06's, by our DFT code, 5.7 eV apart. Aligned by the mean electrostatic potential, HSE06's valence-band top lies 0.73 eV below r²SCAN's, and its conduction-band bottom 0.39 eV above r²SCAN's, whose gap is 4.59 eV with the supercell's settings. Unless it is said below, a deep level stays put while those edges move, so its depth changes by that edge's shift.", "The defect's levels aren't settled, since at a charge of −4 the whole cell rearranged. Started from the same rearrangement, the perfect supercell gains nothing that matters in PBEsol, so the rearrangement is the defect's own, and reaches too far for this cell.", "The study goes on without counting those runs of the defect, so none of the numbers below is settled. As the Fermi level rises through the gap, the defect's charge goes from +2 to 0, then −1, then −3. (+2/0) lies 1.37 eV above the valence-band top and 4.33 eV below the conduction-band bottom. It takes more than one electron at once (negative U), and there the charge +1 lies 0.58 eV higher. (0/−1) lies 4.35 eV above the valence-band top and 1.35 eV below the conduction-band bottom. (−1/−3) lies 5.18 eV above the valence-band top and 0.53 eV below the conduction-band bottom. It takes more than one electron at once (negative U), and there the charge −2 lies 0.63 eV higher.", "At a charge of 0, it has 8 O at 1.89 to 2.59 Å, where Zr had 8 O at 2.07 to 2.40 Å. At a charge of −1, with one unpaired electron and 94% of the atoms' spin on one Ti, it has 8 O at 2.01 to 2.51 Å, where Zr had 8 O at 2.07 to 2.40 Å. At a charge of +2, it has 7 O at 1.86 to 2.46 Å, where Zr had 8 O at 2.07 to 2.40 Å, and lies 0.4 Å off the site, and one O atom has moved 1.2 Å off its site. At a charge of −3, with one unpaired electron and 82% of the atoms' spin on one Ti, it has 7 O at 2.08 to 2.50 Å, where Zr had 8 O at 2.07 to 2.40 Å, and lies 0.3 Å off the site.", "Formation energy, not settled: 0.64 eV with the Fermi level in mid-gap (−2.11 eV at the valence-band top and −1.77 eV at the conduction-band bottom), under the conditions of growth that favour the defect most, with chemical potentials, counted from the elements at 0 K, of −7.83 eV for Ti and −8.95 eV for Zr, in equilibrium with solid ZrTiO₄ from Alexandria. Where the energy is below zero, the defect would form until it had moved the Fermi level.", "At a charge of −1 the defect can capture a hole from the valence-band top, which frees 4.35 eV. Its luminescence isn't settled, since its levels aren't, so these numbers are only for information. The atoms then move, by 2.2 amu^½ Å in mass-weighted distance, and give 0.96 eV to phonons, so the emission peaks at 3.39 eV. Of that relaxation, 0.38 eV is the correction for the cell's size, mostly for the ions' polarisation beyond it. The motion and its forces are only those within the cell. By the forces that set off that motion, the phonons' mean energy is 65 meV, and so the Huang–Rhys factor is 15. That makes the band 0.59 eV wide at half its height in the cold, and 0.64 eV at 300 K. The two states' parabolas cross 3.0 eV up, which is the classical barrier to capture without light. Any error in HSE06's gap passes into these energies.", "At a charge of −3 and −4 at least one starting structure didn't settle, or rearranged the whole cell, and is left out. Where Ti has a partly filled d or f shell, its levels are less sure, since r²SCAN misplaces such a shell.", "These further numbers aren't settled. Another state at a charge of −4 isn't counted, since the whole cell rearranged. If it is counted, then by r²SCAN's own states, at +2, +1, 0, −1, −2, −3 and −4, (−3/−4) lies 0.10 eV below the conduction-band bottom.", "The remaining notes are on the crystal's structure and ground state.", "The crystal lies 27 meV per atom above another structure of this formula, a measured one (COD 2300296) in space group P2_1/c."]}, "run_times": {"this_property": ["Our DFT code, r²SCAN single point (6 atoms, 150 k-points): 6 s on 4 vCPUs (Intel Xeon).", "Our DFT code, HSE06 single point with band energies (6 atoms, 72 k-points, bands at 4 k-points): 11 s on 16 vCPUs (AMD EPYC).", "Our DFT code, r²SCAN single point with band energies (6 atoms, 256 k-points, bands at 4 k-points): 9 s on 4 vCPUs (Intel Xeon).", "Our DFT code, r²SCAN DFPT Γ-point phonons, permittivity and Born charges with their ground state (6 atoms, 150 k-points, further k-points of its own for the field's response): 19 s on 4 vCPUs (AMD EPYC).", "pydefect, finite-size charge corrections, 40 runs: 2 to 4 s each on 4 vCPUs, summing to 84 s.", "Its runs, timed or not, include those on the perfect crystal, and any on an element, but not those behind its hull of competing phases."]}}